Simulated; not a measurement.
{"formula": "Co3(C4O4)2(OH)2", "space_group": "C2/m", "property": "refractive index and optical absorption", "method": {"name": "r²SCAN by independent particles, moved to HSE06's gap, without excitons, local fields, phonons or spin–orbit coupling", "program": "dft", "known_error": "We have no test on magnets, and in our tests on 54 other crystals with direct gaps over 1.2 eV, it missed the refractive index measured below the gap by 3% on average."}, "notes": ["The onsets share the error of HSE06's gap. In our tests on 44 magnetic insulators of 3d metals, HSE06 missed the measured gap, mostly an edge of absorption, by 0.7 eV on average, and was usually too wide.", "The remaining notes are on the crystal's structure and ground state.", "r²SCAN can choose the wrong magnetic order, or give one to a crystal that really has none."], "caution": "Some of these results are doubtful; see the notes after them.", "values": {"refractive_index_at_long_wavelengths": 1.72, "electronic_permittivity": 2.95, "refractive_index_at_589_nm": 1.77, "refractive_index_at_589_nm_by_polarisation": {"at 26° from a": 1.7, "along b": 1.74, "at 26° from c": 1.87}, "birefringence_at_long_wavelengths": 0.163, "birefringence_at_589_nm": 0.168, "abbe_number": 17, "onset_of_direct_absorption_at_1_per_μm_eV": 3.27, "onset_above_band_gap_eV": 0.01, "onset_of_direct_absorption_at_10_per_μm_eV": 4.36, "direct_absorption_at_589_nm_per_μm": 0, "efficiency_of_an_ideal_solar_cell_0.5_μm_thick_by_direct_absorption_percent": 2.4}, "structure": {"cell": {"a": 9.583, "b": 12.597, "c": 5.425, "beta": 90.31}, "sites": [["Co", "2a", 0, 0, 0], ["Co", "4h", 0, 0.1232, 0.5], ["H", "4i", 0.2022, 0, 0.3413], ["C", "8j", 0.1914, 0.2428, 0.1611], ["C", "8j", 0.195, 0.1884, 0.9217], ["O", "4i", 0.1022, 0, 0.3265], ["O", "8j", 0.1212, 0.2375, 0.3527], ["O", "8j", 0.1284, 0.1127, 0.8239]], "relaxed_in": "r²SCAN", "starting_structure": "a measured one from the Crystallography Open Database"}, "ground_state": {"method": "r²SCAN", "program": "dft", "energy_above_hull_meV_per_atom": 296, "magnetic_order": "ferromagnetic", "kind_of_order_is_decided_in_this_method": false}, "notes_on_the_results": {"notes": ["Every transition is moved up by 2.09 eV, which makes the least direct gap 3.26 eV, as in HSE06. That is also its band gap.", "The transition across r²SCAN's least direct gap, at Γ, is weak: its Kane energy 2|p|²/m is 0.05 eV, as a mean over polarisations. The first transition at that point whose mean Kane energy is 1 eV or more lies 2.53 eV higher.", "Some polarisation reaches 1 per μm at 3.26 eV, and at 3.55 eV all of them do, a spread of 0.29 eV. The first polarisation lies at 37° from c and the last at 44° from a, 83° apart.", "Up to 10 eV, the mean ε₂, smoothed, has peaks of 0.44 at 3.6 eV, 3.7 at 5.6 eV and 1.7 at 9.4 eV.", "The shift exceeds the gap that it corrects, so the strength of the absorption near the edge is uncertain. Where that absorption is strong, the index is uncertain too, even at long wavelengths. In a magnet one shift for all transitions is crude, and those within an ion's own shell, which colour many such crystals, are missing.", "The remaining notes are on the crystal's structure and ground state.", "The magnetic order is undecided, since the lowest states are too close to rank with confidence.", "The gap depends on the order: in r²SCAN and on the same k-points, another state, with opposed spins and no net moment, has a gap that is 0.11 eV wider.", "Without a U, the gap in r²SCAN of a compound with moments on an open d shell can be several times too narrow."]}, "run_times": {"this_property": ["HSE06 single point with band energies (23 atoms, 24 k-points, bands at 3 k-points, spin-polarised): 68 s on 16 vCPUs (AMD EPYC).", "r²SCAN single point with independent-particle optics, 2 runs (23 atoms, 128 k-points, spin-polarised): 69 s (1 k-point for the optics, 45 empty bands) and 11 min (85 empty bands) on 16 vCPUs (AMD EPYC).", "Together these used 3.4 vCPU-hours."]}}